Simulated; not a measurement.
{"molecule": "HfMeF2", "what": "The cross section and rate for the ionisation of difluoro(methyl)hafnium by electrons, with its polarisability, in the gas", "formula": "CH3F2Hf", "ligands": {"Me": "methyl"}, "about": "Each species is calculated as one molecule in vacuum, in its lowest form found. Molecules are chosen to fill series, and some have never been made.", "series": ["The ions of MMeF2, in the gas", "The ions of HfF2X, in the gas", "The ions of HfMeX2, in the gas", "The ions of HfMe₃₋ₙFₙ, in the gas", "The ions of HfMeFₙ, in the gas"], "method": {"structure": "The lowest form found of the neutral, a doublet, from starts that the learned potential OrbMol-v2 proposed. It was relaxed in ωB97X-D3(BJ), in PySCF.", "cross_section": "The binary-encounter-Bethe (BEB) model of Kim and Rudd (Phys. Rev. A 50, 3954), a formula with no fitted constant, on the binding and kinetic energies of Hartree–Fock orbitals from PySCF 2.15.1. Those are in def2-TZVP. The level with the largest share (100%) of the orbital that ωB97X-D3(BJ)'s ion lacks is moved to ωB97M-V's vertical ionisation energy, as is any that lies above that, and the others keep Hartree–Fock's energies, which are often too deep. The rates depend strongly on those levels, so they're rougher than the peak. It's the total over all the ions that a collision gives, but leaves out excitation followed by autoionisation. Orbitals of like energies are listed together. Atoms beyond Ne have that basis uncontracted, and SBKJC core potentials, after Huo and Kim (Chem. Phys. Lett. 319, 576). Ionisation from those cores is left out.", "on_G₀W₀'s_levels": "The same sum, on ωB97X-D3(BJ)'s orbitals in that basis, with their binding energies from PySCF's G₀W₀ (density-fitted, by analytic continuation), and with no level moved. Each estimates a band of the photoelectron spectrum, without spin–orbit coupling, though beyond about 20 eV a real band often breaks up into satellites. Levels that DFT puts deeper than 40 eV only keep DFT's energies, and are marked so. A level's make-up is Löwdin's, in the free atoms' orbitals. Each spin has levels of its own, which only roughly stand for the ion's multiplets.", "dipole_and_polarisability": "ωB97M-V without its VV10 term, in PySCF, with all electrons in x2c-TZVPPall and diffuse functions. The polarisability is the electronic part alone, from the dipole in small static fields."}, "checks_against_measurements": ["On 1 measured peak cross section of a transition metal's compound, BEB on Hartree–Fock's levels is off by 0.30 Å² (2.0%), but that is too few to judge. BEB on G₀W₀'s levels is off by 9.7%.", "The rates, and the cross sections away from the peak, aren't checked.", "On 23 measured first photoelectron bands of transition metals' compounds (mostly closed shells), G₀W₀ is off by a mean of 0.25 eV (2.6%) and at most 0.7 eV, which passes the limit of 5% that was set beforehand. Their deeper levels aren't checked.", "On 16 measured polarisabilities (of hydrides, halides, three metallocenes and OsO4), ωB97M-V is off by a mean of 0.31 Å³ (3.6%), which passes the limit of 6% that was set beforehand, as do its trends. It had no case like this one, so this counts as unchecked."], "vertical_ionisation_energy_eV": {"ωB97M-V": 7.68, "PBE0-D3(BJ)": 7.77, "r²SCAN-D4": 7.83, "B2GP-PLYP-D3(BJ)": 7.72, "CCSD(T)": 7.7}, "Hartree–Fock_orbitals_[binding_eV,kinetic_eV,electrons]": [[8.2, 24.0, 1, "moved to the ionisation energy"], [11.3, 30.9, 2], [14.9, 25.4, 4], [16.9, 81.4, 5], [17.1, 78.7, 3], [17.5, 80.5, 2], [18.1, 80.2, 2], [25.0, 32.9, 2], [40.2, 99.3, 2], [41.3, 101.2, 2], [44.7, 44.5, 1], [46.0, 43.7, 1], [46.0, 47.5, 2], [47.0, 51.6, 2], [82.2, 33.1, 2], [304.7, 435.9, 2], [714.6, 1013.4, 4]], "BEB_cross_section_Å²": {"8 eV": 0.0455, "10 eV": 0.348, "12 eV": 0.686, "15 eV": 1.31, "20 eV": 2.94, "30 eV": 5.6, "50 eV": 7.91, "70 eV": 8.65, "100 eV": 8.72, "200 eV": 7.35, "500 eV": 4.57, "1000 eV": 2.84}, "its_peak": {"eV": 86, "Å²": 8.77}, "BEB_rate_coefficient_for_Maxwellian_electrons_m³_per_s": {"kT = 2 eV": {"value": 3.9e-16, "with_the_methods'_highest_and_lowest_ionisation_energies": [3.6e-16, 3.9e-16]}, "kT = 3 eV": {"value": 2.3e-15, "with_the_methods'_highest_and_lowest_ionisation_energies": [2.1e-15, 2.3e-15]}, "kT = 5 eV": {"value": 1.2e-14, "with_the_methods'_highest_and_lowest_ionisation_energies": [1.2e-14, 1.2e-14]}, "kT = 10 eV": {"value": 5.8e-14, "with_the_methods'_highest_and_lowest_ionisation_energies": [5.7e-14, 5.8e-14]}}, "on_G₀W₀'s_levels": {"G₀W₀_levels_[binding_eV,kinetic_eV,electrons,make-up]": [[7.6, 24.5, 1, "59% Hf 5d, 36% Hf 6s"], [10.6, 32.3, 2, "70% C 2p"], [14.1, 26.8, 2, "56% C 2p, 36% H 1s"], [14.1, 31.4, 2, "53% C 2p, 35% H 1s"], [14.7, 82.7, 4, "96% F 2p"], [15.0, 78.0, 4, "88% F 2p"], [15.4, 77.5, 2, "82% F 2p"], [15.9, 80.3, 2, "88% F 2p"], [22.0, 33.7, 2, "51% C 2s, 41% H 1s"], [35.3, 106.5, 4, "86% F 2s"], [41.6, 43.9, 4, "97% Hf 5p", "DFT's"], [42.3, 45.4, 2, "89% Hf 5p", "DFT's"], [73.8, 33.6, 2, "98% Hf 5s", "DFT's"], [278.8, 435.5, 2, "99% C 1s", "DFT's"], [673.1, 1012.9, 4, "100% F 1s", "DFT's"]], "BEB_cross_section_Å²": {"8 eV": 0.0601, "10 eV": 0.367, "12 eV": 0.801, "15 eV": 1.57, "20 eV": 3.72, "30 eV": 6.7, "50 eV": 9.23, "70 eV": 10.0, "100 eV": 10.0, "200 eV": 8.35, "500 eV": 5.15, "1000 eV": 3.19}, "its_peak": {"eV": 84, "Å²": 10.1}, "BEB_rate_coefficient_for_Maxwellian_electrons_m³_per_s": {"kT = 2 eV": 4.6e-16, "kT = 3 eV": 2.7e-15, "kT = 5 eV": 1.5e-14, "kT = 10 eV": 7e-14}, "agreement": "Its first level, at 7.59 eV, is 1% below ωB97M-V's vertical ionisation energy without its spin–orbit shift. Its peak is 15% above that on Hartree–Fock's levels, and its rate at kT = 3 eV is 19% above theirs."}, "in_ωB97M-V": {"dipole_moment_D": 1.22, "mean_polarisability_Å³": 9.2}, "atoms_in_ωB97X-D3(BJ)_Å": "Hf 0.000 0.000 0.000; C 1.617 -1.364 -0.648; H 2.492 -0.831 -1.037; H 1.296 -2.083 -1.410; H 1.956 -1.945 0.223; F -1.769 -0.469 -0.567; F 0.554 1.769 0.483", "run_times": ["ωB97X-D3(BJ) relaxations of a neutral species, with its vibrations, and its single points in four functionals and with spin–orbit coupling, and its ions at that structure, its Hartree–Fock orbitals and its dipole in small fields, in PySCF (7 atoms): 820 s on 4 vCPUs (AMD EPYC).", "ωB97X-D3(BJ) single points of a neutral and its cation, with the neutral's Hartree–Fock orbitals and G0W0 levels, in PySCF (7 atoms): 25 s on 4 vCPUs (AMD EPYC)."]}